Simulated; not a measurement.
{"formula": "TiCu5Zn2", "space_group": "I4/mmm", "property": "optical response and colour of a metal", "method": {"name": "r²SCAN", "program": "dft", "known_error": "In our tests on 21 metals, its reflectance near 633 nm missed the measured one by 4 percentage points in the median, but by 19 to 28 in copper, TiN and AuAl₂, and in an earlier test by 38 in VN."}, "notes": ["The spectrum is that of independent particles, without local fields or spin–orbit coupling. The free electrons' damping isn't calculated, but taken as 0.1 eV. The transitions between bands are smeared by 0.1 eV, and their lifetimes, which would smooth peaks and dips, are left out.", "A reflectance is a flat surface's at normal incidence, and the colour is that of its mirror reflection in daylight. They and ε are means over polarisations. The film is free-standing and has that mean ε, and the sunlight is AM1.5G. The sphere is far smaller than the wavelength, and a value for a range is a mean over photon energy. The dip is the lowest clear local minimum from 390 to 750 nm, and its place is only rough.", "r²SCAN puts the filled d bands of Cu too high, so any transitions from them begin too low, in a true metal by some tenths of an eV.", "The lowest plasmon is taken as the first energy at which ε₁ rises through zero with an ε₂ under 2, or under 5 if that zero is sharp. The strongest peak of energy loss can lie far higher. Over 8 eV ε₁ often grazes zero, so the plasmon can be many eV wide, and another zero could have counted. Its energy hasn't been tested against measurement."], "values": {"unscreened_plasma_energy_of_free_electrons_eV": 4.39, "least_unscreened_plasma_energy_over_polarisations_eV": 2.59, "polarisation_of_plasmon_and_onset": "across c", "lowest_plasmon_eV": 13.42, "interband_onset_eV": null, "reflectance_percent": {"450 nm": 59, "550 nm": 54, "633 nm": 52, "650 nm": 51}, "permittivity_at_633_nm": {"ε1": 3.1, "ε2": 23}, "dip_in_reflectance": {"wavelength_nm": 660, "reflectance_percent": 51}, "interband_ε2": {"0.5 eV": 62, "0.75 eV": 42, "1 eV": 35, "1.25 eV": 34, "1.5 eV": 23, "2 eV": 23, "3 eV": 21, "5 eV": 6.3}, "colour_CIELAB": {"L*": 78, "a*": 1, "b*": -5, "C*": 5}, "sunlight_absorbed_by_an_opaque_piece_percent": 40, "daylight_through_a_10_nm_film_percent": 19, "width_of_hyperbolic_range_eV": 0.0, "absorption_of_a_small_sphere_in_water_um2_per_um3": {"400 to 700 nm": 10, "700 to 1350 nm": 5.6}, "mean_interband_ε2_from_800_to_2500_nm": 38}, "structure": {"cell": {"a": 4.184, "c": 11.481}, "sites": [["Ti", "2a", 0, 0, 0], ["Cu", "2b", 0, 0, 0.5], ["Cu", "8g", 0, 0.5, 0.1272], ["Zn", "4e", 0, 0, 0.2539]], "relaxed_in": "r²SCAN", "starting_structure": "a calculated one from the Alexandria database"}, "ground_state": {"method": "r²SCAN", "program": "dft", "energy_above_hull_meV_per_atom": 58, "magnetic_order": "none"}, "notes_on_the_results": {"notes": ["The free electrons' plasma energy is 4.39 eV (5.1 across c and 2.6 along c). The plasmon is given for light polarised across c, where the crystal conducts best. That polarisation's ε₁ first rises through zero at 1.69 eV, but with an ε₂ of 16 that is too damped to count as a plasmon. The lowest zero that is sharp, or has little loss, is the plasmon at 13.42 eV.", "Up to 8 eV, the mean ε₂ of the transitions between bands has local peaks of 62 at 0.5 eV and 8.4 at 5.5 eV. For light polarised across c, the ε₂ of the transitions between bands is already over 1 at 0.3 eV, the lowest energy that is looked at, so no onset is given. A clear window, in which it stays under 1 just above the plasmon, is looked for only where the plasmon lies under 5 eV.", "At 633 nm, by axis, ε is 5.4 + 16i across c and −1.6 + 38i along c. Depending on the polarisation, it reflects 46% across c and 64% along c, a contrast of 19 points by the unrounded values.", "The absorption of a small sphere of it in water has no strong, clear peak between 0.5 and 5 eV, but rises to 74 μm² per μm³ by 5 eV. The sphere's plasmon needs ε₁ near −3.5 and a small ε₂.", "From 0.3 eV, the lowest energy that is looked at, to 1.68 eV, ε₁ is negative for one polarisation and positive for another, and that is the widest of several such stretches. But to count as hyperbolic it has to be larger in size than ε₂ in both, and no such range is 0.05 eV wide. Within that stretch it comes nearest at 0.49 eV, where ε is −65 + 88i across c and 35 + 58i along c."]}, "run_times": {"this_property": ["r²SCAN single point with independent-particle optics (8 atoms, 576 k-points, 105 bands, k·p interpolation between the k-points): 74 s on 4 vCPUs (AMD EPYC)."]}}